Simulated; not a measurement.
{"formula": "Cu3Mo2O9", "space_group": "Pnma", "property": "band gap and magnetic moments under pressure", "method": {"name": "r²SCAN, from cells of slightly less and more volume with the shape and atoms relaxed, at 0 K", "program": "dft", "known_error": "In our tests of r²SCAN on nine mostly stiff crystals without moments, the gap's dE/d ln V was on average 1.0 eV from the measured one and its dE/dP 7 meV per GPa, though a soft crystal's error per GPa can be many times that, and those tests say nothing of a magnet's slopes."}, "notes": ["The remaining notes are on the crystal's structure and ground state.", "A real form can lie above another if it is made at high pressure or temperature. DFT can also misrank two forms, as r²SCAN puts rutile above anatase, and hcp Co above bcc.", "r²SCAN can choose the wrong magnetic order, or give one to a crystal that really has none."], "caution": "Some of these results are doubtful; see the notes after them.", "structure": {"cell": {"a": 7.777, "b": 6.835, "c": 14.597}, "sites": [["Cu", "4a", 0, 0, 0], ["Cu", "4c", 0.1561, 0.25, 0.1344], ["Cu", "4c", 0.3023, 0.25, 0.9327], ["Mo", "4c", 0.138, 0.25, 0.3813], ["Mo", "4c", 0.2493, 0.25, 0.6582], ["O", "4c", 0.0435, 0.25, 0.6069], ["O", "4c", 0.0932, 0.25, 0.0066], ["O", "4c", 0.1761, 0.25, 0.2624], ["O", "4c", 0.2232, 0.25, 0.7748], ["O", "4c", 0.4185, 0.25, 0.0976], ["O", "8d", 0.1279, 0.5373, 0.1231], ["O", "8d", 0.2312, 0.0358, 0.4309]], "relaxed_in": "r²SCAN", "starting_structure": "a measured one from the Crystallography Open Database"}, "values": {"gap_slope_with_pressure_meV_per_GPa": null, "gap_slope_with_log_volume_eV": null, "least_direct_gap_slope_with_log_volume_eV": null, "log_moment_slope_with_log_volume": 0.15, "hydrostatic_bulk_modulus_GPa": 46.8}, "ground_state": {"method": "r²SCAN", "program": "dft", "energy_above_hull_meV_per_atom": 10, "band_gap_eV": 1.21, "magnetic_order": "antiferromagnetic"}, "notes_on_the_results": {"notes": ["With 2% less and more volume (steps of 0.02 in ln V), and the shape and atoms relaxed, in the same magnetic order, the pressure changes by +0.92 and −0.95 GPa, which is a bulk modulus of 46.8 GPa. Each 1% of volume changes a by 0.58%, b by 0.00% and c by 0.42%.", "The r²SCAN gap changes by −105 meV when squeezed and by +42 meV when stretched. Those make no single slope. The squeezed side alone gives a dE/d ln V of 5.26 eV and the stretched side 2.10, and neither counts as a result.", "The least direct gap changes by −105 meV when squeezed and by +70 meV when stretched. Those make no single slope. The squeezed side alone gives a dE/d ln V of 5.26 eV and the stretched side 3.49, and neither counts as a result.", "The integral of the spin density's size, which is 0.20 μB per atom, changes by −0.31% when squeezed and by +0.28% when stretched, so d ln m/d ln V is 0.15.", "The remaining notes are on the crystal's structure and ground state.", "Another structure of this formula, one from the Materials Project in space group P-1, lies 7 meV per atom below the crystal.", "In its magnetic order, a distortion shifts atoms by up to 0.01 Å, which is averaged out in the structure that is given.", "Without a U, the gap in r²SCAN of a compound with moments on an open d shell can be several times too narrow."]}, "run_times": {"this_property": ["r²SCAN relaxation in a fixed cell, 8 runs (56 atoms, 60 k-points, spin-polarised): from 4.1 min (4 steps) to 9.7 min (6 steps) on 16 vCPUs, summing to 49 min.", "r²SCAN single point with band energies, 3 runs (56 atoms, 60 k-points, spin-polarised): from 1.9 min to 2.3 min (both of those: bands at 24 k-points) on 16 vCPUs (AMD EPYC), summing to 6.6 min.", "Together these used 15 vCPU-hours."]}}